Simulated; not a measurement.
{"formula": "Ag2MgGaTe4", "space_group": "I-4", "property": "relaxed structure and formation energy", "method": {"name": "r²SCAN+rVV10", "program": "dft"}, "notes": ["A learned potential took the relaxation's first steps, and DFT finished it. No distortion of lower symmetry was looked for, except any that an order of spins or orbitals brings, so the crystal may be unstable against one.", "The values with spin–orbit coupling rest on a further run, with no atom moved. All the others leave it out.", "The hull is built from a list of measured and predicted phases of these elements, in the same method. Most of those were relaxed by a learned potential and then loosely by DFT, which in a few left the potential's cell as it was.", "In our tests the cohesive energies of 22 transition metals missed by 0.4 eV per atom on average, and a compound carries its elements' errors in proportion.", "The states at the Fermi level are averaged over about 0.1 eV.", "A label such as Ag1 counts that element's sites, in the structure's order.", "The formation energy is relative to fcc Ag, hcp Mg, α-Ga and trigonal Te.", "Our list of phases has no other structure of this formula, so none was compared."], "values": {"formation_energy_eV_per_atom": -0.35, "energy_above_hull_meV_per_atom": 78, "cohesive_energy_eV_per_atom": 3.0, "band_gap_eV": 0.0, "states_at_fermi_level_per_eV_per_atom": 0.7, "unenhanced_sommerfeld_coefficient_mJ_per_K2_per_mol_of_atoms": 1.65, "density_g_per_cm3": 5.47, "volume_Å3_per_atom": 31.12, "magnetic_order": "none", "formation_energy_with_spin_orbit_eV_per_atom": -0.351, "band_gap_with_spin_orbit_eV": 0.0, "states_at_fermi_level_with_spin_orbit_per_eV_per_atom": 0.62, "dimensions_of_bonding": 3, "is_polar": false, "nearest_neighbours_Å": {"Ga–Te": 2.62, "Ag–Te": 2.74, "Mg–Te": 2.78}, "neighbours": {"Ag1": "4 Te at 2.74 Å [AgTe₄ tetrahedron]", "Ag2": "4 Te at 2.76 Å [AgTe₄ tetrahedron, angles 107 to 114°]", "Mg": "4 Te at 2.78 Å [MgTe₄ tetrahedron]", "Ga": "4 Te at 2.62 Å [GaTe₄ tetrahedron]", "Te": "1 Ga at 2.62 Å, 2 Ag at 2.74 and 2.76 Å and 1 Mg at 2.78 Å"}, "lowest_mixture_of_other_formulas": [{"formula": "AgGaTe2", "space_group": "I-42d", "share_of_atoms": 0.5, "formation_energy_eV_per_atom": -0.301, "structure_is_from": "the Materials Project"}, {"formula": "Ag2Te", "space_group": "P2_1/c", "share_of_atoms": 0.188, "formation_energy_eV_per_atom": -0.081, "structure_is_from": "the Materials Project"}, {"formula": "MgTe2", "space_group": "Pa-3", "share_of_atoms": 0.188, "formation_energy_eV_per_atom": -0.716, "structure_is_from": "the Materials Project"}, {"formula": "MgTe", "space_group": "P6_3mc", "share_of_atoms": 0.125, "formation_energy_eV_per_atom": -1.029, "structure_is_from": "the Materials Project"}], "energy_above_that_mixture_meV_per_atom": 78}, "structure": {"cell": {"a": 6.318, "c": 12.472}, "sites": [["Ag", "2a", 0, 0, 0], ["Ag", "2c", 0, 0.5, 0.25], ["Mg", "2b", 0, 0, 0.5], ["Ga", "2d", 0, 0.5, 0.75], ["Te", "8g", 0.2382, 0.2564, 0.8705]], "relaxed_in": "r²SCAN+rVV10", "before_relaxation": {"source": "a calculated one from the Alexandria database", "space_group": "I-4", "cell": {"a": 6.404, "c": 12.649}, "sites": [["Ag", "2a", 0, 0, 0], ["Ag", "2c", 0, 0.5, 0.25], ["Mg", "2b", 0, 0, 0.5], ["Ga", "2d", 0, 0.5, 0.75], ["Te", "8g", 0.2389, 0.2559, 0.8708]]}}, "notes_on_the_results": {"notes": ["Through its 4 Te, each Ag shares corners with 4 Ag (Ag–Te–Ag 108°), 4 Mg and 4 Ga. Through its 4 Te, Mg shares corners with 8 Ag and 4 Ga. Through its 4 Te, Ga shares corners with 8 Ag and 4 Mg.", "No lower state came from starting with parallel or opposed spins."], "on_the_method": {"known_error": "On compounds with a large volume per atom in our tests, it missed measured formation enthalpies by 0.06 eV per atom and volumes by 1.7% on average. Its competing phases and elements may have used any of our builds. Put on one zero, their energies agreed within 0.13 meV per atom in nine of ten, but about one magnetic run in fifty ended in another state."}}, "run_times": {"relaxation_and_ground_state": ["The learned potential PET-MAD, first guess at the structure, which DFT may not use (8 atoms): 10 s on 4 vCPUs (AMD EPYC).", "r²SCAN+rVV10 single point, 6 runs (8 atoms): from 13 s (128 k-points, light settings) to 24 s (128 k-points, spin-polarised, light settings) on 4 vCPUs (AMD EPYC), summing to 1.9 min.", "r²SCAN+rVV10 single point, 4 runs: from 12 s (8 atoms, 432 k-points) to 22 s (16 atoms, 64 k-points, spin-polarised, light settings) on 16 vCPUs (AMD EPYC), summing to 73 s.", "r²SCAN+rVV10 relaxation (8 atoms, 144 k-points, 4 steps): 11 s on 16 vCPUs (AMD EPYC).", "r²SCAN+rVV10 single point with band energies (8 atoms, 200 k-points, bands at 144 k-points): 21 s on 16 vCPUs (AMD EPYC).", "r²SCAN+rVV10 single point with density of states (8 atoms, 75 k-points, 600-point k-mesh for the density of states): 11 s on 16 vCPUs (AMD EPYC).", "r²SCAN+rVV10+SOC single point with density of states (8 atoms, 75 k-points, 600-point k-mesh for the density of states): 25 s on 16 vCPUs (AMD EPYC).", "Together these used 46 vCPU-minutes."]}}